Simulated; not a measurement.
{"formula": "Cs3La3ZrSe8", "space_group": "R-3m", "property": "electric field gradients and quadrupole couplings", "method": {"name": "r²SCAN+rVV10", "program": "dft", "known_error": "In our tests on 74 crystals, 83 quadrupole couplings of various elements lay typically 10% from the measured ones, and within 25% four times in five, though small ones can be far off."}, "notes": ["The gradients are for atoms at rest. Vzz is the tensor's principal value of largest size. A coupling is the size of eQVzz/h, for the isotope's tabulated quadrupole moment Q (Stone, IAEA, INDC(NDS)-0833, 2021). A site's number counts its element's sites in the structure's order.", "The remaining notes are on the crystal's structure and ground state.", "The gap in r²SCAN+rVV10 is typically 20 to 30% too narrow, by our tests."], "structure": {"cell": {"a": 8.621, "c": 25.359}, "sites": [["Cs", "9d", 0.5, 0, 0.5], ["La", "9e", 0.5, 0, 0], ["Zr", "3a", 0, 0, 0], ["Se", "6c", 0, 0, 0.2685], ["Se", "18h", 0.1524, 0.8476, 0.0605]], "relaxed_in": "r²SCAN+rVV10", "starting_structure": "a calculated one from the Alexandria database"}, "values": {"sites": {"Cs": {"Vzz_1e21_V_per_m2": -12.2, "asymmetry": 0.24, "isotope": "133Cs", "quadrupole_coupling_size_MHz": 1.01, "highest_NQR_line_MHz": 0.215}, "La": {"Vzz_1e21_V_per_m2": 6.72, "asymmetry": 0.01, "Vzz_axis": "at 83° to its shortest bond (to Se)", "isotope": "139La", "quadrupole_coupling_size_MHz": 33.4, "highest_NQR_line_MHz": 7.17}, "Zr": {"Vzz_1e21_V_per_m2": 0.56, "asymmetry": 0.0, "isotope": "91Zr", "quadrupole_coupling_size_MHz": 2.38, "highest_NQR_line_MHz": 0.714}, "Se1": {"Vzz_1e21_V_per_m2": 2.65, "asymmetry": 0.0}, "Se2": {"Vzz_1e21_V_per_m2": 5.35, "asymmetry": 0.36}}}, "ground_state": {"method": "r²SCAN+rVV10", "program": "dft", "energy_above_hull_meV_per_atom": 35, "magnetic_order": "none"}, "notes_on_the_results": {"notes": ["Among the atoms of La, Vzz lies along 3 different directions."]}, "run_times": {"this_property": ["r²SCAN+rVV10 single point with electric field gradients (15 atoms, 108 k-points): 21 s on 16 vCPUs (Intel Xeon)."]}}